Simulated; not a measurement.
{"formula": "K2BaPbBi2", "space_group": "Pmc2_1", "property": "band gap", "method": {"name": "HSE06, without phonons or spin–orbit coupling, but for the values that name the coupling", "program": "dft", "known_error": "In our tests on 27 semiconductors to which it gave under 1 eV, HSE06 missed the measured gap by 0.2 eV on average."}, "notes": ["HSE06's band edges were sought on its k-mesh, at points where the ground state's bands lie at or near their edges, and where its own levels pointed to a narrower gap. So a place that symmetry doesn't fix is usually taken from those bands, and is only rough.", "The change that spin–orbit coupling makes to the gap is from HSE06 made self-consistent with it.", "In our tests on 16 gaps under 4 eV, HSE06 with the coupling was 0.2 eV narrower than measured on average, and it can be 1 eV narrower in an ionic crystal.", "Coordinates of k are in the reciprocal axes of the conventional cell."], "caution": "Some of these results are doubtful; see the notes after them.", "values": {"band_gap_eV": 0.3, "gap_type": "indirect", "valence_top_at": "near k = (0.17, 0.5, 0)", "conduction_bottom_at": "near k = (0, 0.13, 0.25)", "least_direct_gap_eV": 0.67, "least_direct_gap_at": "near k = (0.22, 0.5, 0.01)", "band_gap_with_spin_orbit_eV": 0.0}, "structure": {"cell": {"a": 5, "b": 10.104, "c": 9.482}, "sites": [["K", "2a", 0, 0.1883, 0], ["K", "2b", 0.5, 0.0806, 0.3253], ["Ba", "2a", 0, 0.4333, 0.4106], ["Pb", "2b", 0.5, 0.2981, 0.7426], ["Bi", "2a", 0, 0.144, 0.6085], ["Bi", "2b", 0.5, 0.4144, 0.1271]], "relaxed_in": "r²SCAN+rVV10", "starting_structure": "a calculated one from the Alexandria database"}, "ground_state": {"method": "r²SCAN+rVV10", "program": "dft", "energy_above_hull_meV_per_atom": 12, "band_gap_eV": 0.23, "band_gap_with_spin_orbit_eV": 0.0, "magnetic_order": "none"}, "notes_on_the_results": {"notes": ["With the coupling, any gap is under 0.05 eV.", "The remaining notes are on the crystal's structure and ground state.", "Spin–orbit coupling takes the ground state's density of states at the Fermi level from 0.00 to 0.06 per eV per atom."]}, "run_times": {"this_property": ["HSE06 single point with band energies, 6 runs (12 atoms): from 43 s (32 k-points, bands at 5 k-points) to 1.8 min (45 k-points, bands at 27 k-points) on 32 vCPUs (Intel Xeon), summing to 6.2 min.", "HSE06 single point with band energies, 3 runs (12 atoms, 8 k-points): from 45 s (bands at 8 k-points) to 86 s (bands at 15 k-points) on 16 vCPUs (Intel Xeon), summing to 3.3 min.", "HSE06+SOC single point with band energies (12 atoms, 45 k-points, bands at 3 k-points): 12 min on 16 vCPUs (Intel Xeon).", "Together these used 7.3 vCPU-hours."]}}